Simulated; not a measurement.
{"formula": "ScAl", "space_group": "Pm-3m", "property": "relaxed structure and ground state", "method": {"name": "r²SCAN+D4", "program": "dft", "in_general": "The crystal is relaxed with density functional theory in a plane-wave PAW code, using r²SCAN+D4, with spin. That is r²SCAN, a meta-GGA functional, with the D4 correction for dispersion forces. DFT starts from a learned potential's guess (PET-MAD or PET-OMat) where that lies near the starting structure, and from the starting structure too where the guess goes far. A few collinear magnetic orders are tried wherever a moment survives, and the relaxation keeps the starting symmetry unless such an order lowers it. All this is at 0 K, for perfectly ordered crystals, without zero-point energy, spin–orbit coupling or a Hubbard U. D4 adds an attraction between pairs of atoms, whose strength goes by their elements, their numbers of neighbours and their estimated charges, and a term for triples. For many elements the pairs' strength can change abruptly with the number of neighbours, which put steps of up to 40 meV per atom in the energies of their measured crystals as we scaled the cells. Such steps turned up with Be, Na, Mg, K, Ca, Cr, Mn, Fe, Co, Ni, Rb, Sr, Tc, Ru, Pd, In, Sn, Cs, Ba, Eu, Re, Os, Tl and Pb, though seldom with some of them. Smaller ones, of up to about 7 meV per atom, also turned up with some of the other elements, most often Mo and W."}, "structure": {"cell": {"a": 3.358}, "sites": [["Sc", "1a", 0, 0, 0], ["Al", "1b", 0.5, 0.5, 0.5]], "relaxed_in": "r²SCAN+D4", "starting_structure": "a calculated one from the Materials Project", "before_relaxation": {"space_group": "Pm-3m", "cell": {"a": 3.37}, "sites": [["Sc", "1a", 0, 0, 0], ["Al", "1b", 0.5, 0.5, 0.5]]}}, "values": {"volume_Å3_per_atom": 18.94, "density_g_per_cm3": 3.15, "formation_energy_eV_per_atom": -0.475, "band_gap_eV": 0.0, "magnetic_order": "none"}, "notes_on_the_results": {"notes": ["Relaxed ScAl: space group Pm-3m, 2 atoms in the primitive cell, 18.94 Å³ per atom, 3.15 g/cm³", "Neighbours: Sc has 8 Al at 2.91 Å and 6 Sc at 3.36 Å. Al has 8 Sc at 2.91 Å [cube]. The shortest Al–Al distance is 3.36 Å.", "Formation energy: −0.475 eV per atom, from hcp Sc (space group P6_3/mmc, ferromagnetic in r²SCAN+D4, unlike the real metal; the moments lower it by about 40 meV per atom) and fcc Al (space group Fm-3m).", "Magnetism: no moments. No lower state came from starting with parallel or opposed spins. The first, coarse run had moments, which died in the relaxation.", "Band gap (r²SCAN+D4): none, so it is a metal. The density of states at the Fermi level, averaged over about 0.1 eV, is 0.35 per eV per atom."]}, "run_times": {"this_calculation": ["r²SCAN+D4 single point, 9 runs: from 3 s (2 atoms, 256 k-points, spin-polarised) to 5 s (4 atoms, 1,024 k-points, spin-polarised, light settings) on 4 vCPUs (AMD EPYC), summing to 30 s.", "r²SCAN+D4 relaxation, 3 runs (2 atoms, 4 steps): from 6 s to 7 s (both of those: 2,916 k-points, spin-polarised) on 4 vCPUs (AMD EPYC), summing to 19 s.", "r²SCAN+D4 single point with band energies (2 atoms, 1,372 k-points, bands at 204 k-points): 3 s on 4 vCPUs (AMD EPYC).", "Together these used 3.5 vCPU-minutes."]}}